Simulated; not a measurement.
{"formula": "Rh4IrPt7", "space_group": "P-3m1", "property": "optical response and colour of a metal", "method": {"name": "r²SCAN", "program": "dft", "known_error": "In our tests on 21 metals, its reflectance near 633 nm missed the measured one by 4 percentage points in the median, but by 19 to 28 in copper, TiN and AuAl₂, and in an earlier test by 38 in VN."}, "notes": ["The spectrum is that of independent particles, without local fields or spin–orbit coupling. The free electrons' damping isn't calculated, but taken as 0.1 eV. The transitions between bands are smeared by 0.1 eV, and their lifetimes, which would smooth peaks and dips, are left out.", "A reflectance is a flat surface's at normal incidence, and the colour is that of its mirror reflection in daylight. They and ε are means over polarisations. The film is free-standing and has that mean ε, and the sunlight is AM1.5G. The sphere is far smaller than the wavelength, and a value for a range is a mean over photon energy.", "The lowest plasmon is taken as the first energy at which ε₁ rises through zero with an ε₂ under 2, or under 5 if that zero is sharp."], "values": {"unscreened_plasma_energy_of_free_electrons_eV": 7.16, "least_unscreened_plasma_energy_over_polarisations_eV": 6.57, "polarisation_of_plasmon_and_onset": "across c", "lowest_plasmon_eV": null, "interband_onset_eV": null, "reflectance_percent": {"450 nm": 76, "550 nm": 80, "633 nm": 80, "650 nm": 81}, "permittivity_at_633_nm": {"ε1": -30, "ε2": 26}, "interband_ε2": {"0.5 eV": 185, "0.75 eV": 86, "1 eV": 55, "1.25 eV": 42, "1.5 eV": 35, "2 eV": 25, "3 eV": 12, "5 eV": 4.3}, "plasmonic_quality_−ε1/ε2_at_633_nm": 1.2, "colour_CIELAB": {"L*": 92, "a*": -1, "b*": 3, "C*": 3}, "sunlight_absorbed_by_an_opaque_piece_percent": 17, "daylight_through_a_10_nm_film_percent": 14, "width_of_hyperbolic_range_eV": 0.0, "absorption_of_a_small_sphere_in_water_um2_per_um3": {"400 to 700 nm": 8.1, "700 to 1350 nm": 1.5}, "mean_interband_ε2_from_800_to_2500_nm": 70}, "structure": {"cell": {"a": 2.753, "c": 26.843}, "sites": [["Rh", "2d", "1/3", "2/3", 0.1654], ["Rh", "2d", "1/3", "2/3", 0.4177], ["Ir", "1a", 0, 0, 0], ["Pt", "1b", 0, 0, 0.5], ["Pt", "2c", 0, 0, 0.2483], ["Pt", "2d", "1/3", "2/3", 0.665], ["Pt", "2d", "1/3", "2/3", 0.9169]], "relaxed_in": "r²SCAN", "starting_structure": "a calculated one from the Alexandria database"}, "ground_state": {"method": "r²SCAN", "program": "dft", "energy_above_hull_meV_per_atom": 46, "magnetic_order": "none"}, "notes_on_the_results": {"notes": ["The free electrons' plasma energy is 7.16 eV (7.4 across c and 6.6 along c). The plasmon is given for light polarised across c, where the crystal conducts best. That polarisation's ε₁ first rises through zero at 7.03 eV, but with an ε₂ of 3.1 that is too damped to count as a plasmon. With such a loss a zero counts only if its width is under a fifth of its energy, and this one's width is 6.01 eV. That polarisation has no plasmon up to 24 eV.", "For light polarised across c, the ε₂ of the transitions between bands is already over 1 at 0.3 eV, the lowest energy that is looked at, so no onset is given.", "The absorption of a small sphere of it in water has no strong, clear peak between 0.5 and 5 eV, but rises to 113 μm² per μm³ by 5 eV. The sphere's plasmon needs ε₁ near −3.5 and a small ε₂.", "From 7.03 eV to 7.45 eV, ε₁ is negative for one polarisation and positive for another. But to count as hyperbolic it has to be larger in size than ε₂ in both, and no such range is 0.05 eV wide. Within that stretch it comes nearest at 7.37 eV, where ε is 0.06 + 3.3i across c and −0.06 + 3.0i along c."]}, "run_times": {"this_property": ["r²SCAN single point with independent-particle optics (12 atoms, 441 k-points, 230 bands, k·p interpolation between the k-points): 4.7 min on 4 vCPUs (AMD EPYC)."]}}